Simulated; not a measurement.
{"formula": "CaYPd5As2", "space_group": "P4/mmm", "property": "plasma frequency and Fermi velocity", "method": {"name": "r²SCAN", "program": "The DFT code and BoltzTraP2 26.3.1", "known_error": "In our tests on 28 metals, its plasma frequencies missed the measured ones by 13% in the median and were mostly too high, most of all in the magnets Fe and FeSn, at 1.7 and 2.6 times the measured."}, "notes": ["BoltzTraP2 interpolated the bands from 312 irreducible k-points. The sums over the Fermi surface are at 300 K, without spin–orbit coupling. The plasma frequency is Drude's, unscreened. All electrons are taken to have one mean free path λ, which isn't calculated. Correlations that make electrons heavier are left out."], "values": {"plasma_frequency_eV": 3.32, "rms_fermi_velocity_1e5_m_per_s": 6.03, "resistivity_times_mean_free_path_1e-16_ohm_m2": 28.1, "lowest_plasma_frequency_eV": 2.65, "highest_plasma_frequency_eV": 3.6, "resistivity_times_mean_free_path_along_best_axis_1e-16_ohm_m2": 24.6, "resistivity_times_mean_free_path_along_worst_axis_1e-16_ohm_m2": 39.3}, "structure": {"cell": {"a": 4.265, "c": 8.84}, "sites": [["Ca", "1a", 0, 0, 0], ["Y", "1b", 0, 0, 0.5], ["Pd", "1c", 0.5, 0.5, 0], ["Pd", "4i", 0, 0.5, 0.2279], ["As", "2h", 0.5, 0.5, 0.3614]], "relaxed_in": "r²SCAN", "starting_structure": "a calculated one from the Alexandria database"}, "ground_state": {"method": "r²SCAN", "program": "dft", "energy_above_hull_meV_per_atom": 106, "magnetic_order": "none"}, "notes_on_the_results": {"notes": ["The plasma frequency is 3.60 eV in the ab plane and 2.65 along c, with a root mean square of 3.32. On their own k-mesh, these sums have 0.21 states per eV and atom at the Fermi level.", "The resistivity times λ is 24.6 × 10⁻¹⁶ Ω m² in the ab plane and 39.3 along c, with a harmonic mean of 28.1."]}, "run_times": {"this_property": ["r²SCAN single point with band energies, 2 runs (9 atoms, 294 k-points): 16 s (bands at 60 k-points) and 25 s (bands at 126 k-points) on 4 vCPUs (Intel Xeon).", "r²SCAN single point with band energies, 3 runs (9 atoms, 294 k-points): from 8 s (bands at 312 k-points) to 14 s (bands at 320 k-points) on 16 vCPUs (AMD EPYC), summing to 36 s.", "BoltzTraP2, band interpolation and Boltzmann transport, 3 runs (9 atoms, 5 bands): from 4 s (60 irreducible k-points) to 8 s (312 irreducible k-points) on 4 vCPUs (AMD EPYC), summing to 17 s.", "Together these used 13 vCPU-minutes."]}}